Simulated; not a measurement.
{"formula": "Cs5Sb2Br12", "space_group": "C2/m", "property": "magnetic ground state among collinear orders", "method": {"name": "r²SCAN+rVV10", "program": "dft", "known_error": "On oxides and halides that come out as metals without a U in our tests, it told rightly whether a magnet has a net moment or is an antiferromagnet in 25 of 44, and gave moments to 32 of 38 that have no magnetic order. Its competing phases and elements may have used any of our builds. Put on one zero, their energies agreed within 0.13 meV per atom in nine of ten, but about one magnetic run in fifty ended in another state."}, "notes": ["The moments are spins alone, and a site's is that within a sphere whose radius is about 0.4 of its atom's shortest bond.", "A label such as Br1 counts that element's sites, in the structure's order.", "The values with spin–orbit coupling rest on a further run, with no atom moved and the spins started along c. All the others leave it out.", "Without a U, r²SCAN+rVV10 can turn an insulating oxide or halide with moments into a metal.", "r²SCAN+rVV10 can give a metal moments that are too large, or that the real one lacks, and can choose the wrong order."], "caution": "Some of these results are doubtful; see the notes after them.", "values": {"magnetic_order": "ferromagnetic", "kind_of_order_is_decided_in_this_method": false, "net_moment_μB_per_formula_unit": 0.93, "magnetisation_T": 0.012, "site_moments_μB": {"Sb": 0.07, "Br1": 0.05, "Br2": 0.05, "Br3": 0.05, "Br4": 0.05}, "spin_polarisation_at_fermi_level_percent": -32, "with_spin_orbit": {"net_spin_moment_μB_per_formula_unit": 0.89}, "without_it_on_the_same_k_points": {"net_spin_moment_μB_per_formula_unit": 0.92}, "list_of_orders": [{"order": "parallel spins", "energy_meV_per_magnetic_atom": 0}, {"order": "no moments", "energy_meV_per_magnetic_atom": 0.9}]}, "structure": {"cell": {"a": 21.936, "b": 7.714, "c": 10.751, "beta": 91.77}, "sites": [["Cs", "2a", 0, 0, 0], ["Cs", "4i", 0.3263, 0, 0.9905], ["Cs", "4i", 0.3303, 0, 0.5178], ["Sb", "4i", 0.1602, 0, 0.2486], ["Br", "4i", 0.1613, 0, 0.9861], ["Br", "4i", 0.1594, 0, 0.4989], ["Br", "8j", 0.0747, 0.2631, 0.236], ["Br", "8j", 0.248, 0.2561, 0.7476]], "relaxed_in": "r²SCAN+rVV10", "starting_structure": "a calculated one from the Alexandria database"}, "ground_state": {"method": "r²SCAN+rVV10", "program": "dft", "energy_above_hull_meV_per_atom": 78}, "notes_on_the_results": {"notes": ["By their coarse meshes of k-points, the list's energies can be several meV off.", "The polarisation is averaged over about 0.1 eV, and is negative since it favours the minority spin.", "The magnetic order is undecided, since the lowest states are too close to rank with confidence. One of them has no moments, and the values are for another.", "No state is clearly lower than this one, of those found from seven collinear starts. The list's distances and energies, per Sb or Br atom, are from rougher runs with fewer k-points, on the structure relaxed from parallel spins. With the two compared states relaxed and with the full k-points, the best other state lies 0.3 meV per Sb or Br atom higher. One rougher run, whose opposed spins are slight within the atomic spheres, ended level with parallel spins, and isn't counted among the other states.", "The majority spin has a gap of 2.96 eV, with the Fermi level within 0.05 eV of its lower edge.", "By the formula's charges, its Sb has a partly filled s shell, so in the real crystal those ions may split into two valences, and have no moments. In our tests the lowest forms of BaBiO₃, SrBiO₃ and BiO₂ had two Bi sites and no moments."]}}